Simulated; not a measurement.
{"formula": "LiAuF6", "space_group": "R-3", "property": "relaxed structure and formation energy", "method": {"name": "r²SCAN", "program": "our DFT code", "known_error": "On oxides and halides in our tests, it missed measured formation enthalpies by 0.07 eV per atom and volumes by 1% on average. Its competing phases and elements may have used any of our builds. Put on one zero, their energies agreed within 0.13 meV per atom in nine of ten, but about one magnetic run in fifty ended in another state."}, "notes": ["A learned potential took the relaxation's first steps, and DFT finished it. No distortion of lower symmetry was looked for, except any that an order of spins or orbitals brings, so the crystal may be unstable against one.", "The values with spin–orbit coupling rest on a further run, with no atom moved. All the others leave it out. In our tests on six compounds, our DFT code and VASP differed by 0.01 eV per atom on average in the coupling's effect on the formation energy.", "The hull is built from a list of measured and predicted phases of these elements, in the same method. Most of those were relaxed by a learned potential and then loosely by DFT, which in a few left the potential's cell as it was.", "In our tests the cohesive energies of 22 transition metals missed by 0.4 eV per atom on average, and a compound carries its elements' errors in proportion.", "The formation energy is relative to bcc Li, fcc Au and F₂ molecules.", "In our tests on compounds of Rh, Ir, Pd, Pt or Au with oxygen or a halogen, the gap in r²SCAN was typically 30 to 50% narrower than HSE06's, which may itself be too wide."], "structure": {"cell": {"a": 4.961, "c": 13.644}, "sites": [["Li", "3a", 0, 0, 0], ["Au", "3b", 0, 0, 0.5], ["F", "18f", 0.0125, 0.3615, 0.248]], "relaxed_in": "r²SCAN", "before_relaxation": {"source": "a calculated one from the Materials Project", "space_group": "R-3", "cell": {"a": 4.938, "c": 13.559}, "sites": [["Li", "3a", 0, 0, 0], ["Au", "3b", 0, 0, 0.5], ["F", "18f", 0.0096, 0.3584, 0.2489]]}}, "values": {"formation_energy_eV_per_atom": -1.636, "energy_above_hull_meV_per_atom": 0, "cohesive_energy_eV_per_atom": 2.92, "band_gap_eV": 2.64, "gap_is_direct": false, "least_direct_gap_eV": 2.66, "density_g_per_cm3": 5.45, "volume_Å3_per_atom": 12.12, "magnetic_order": "none", "formation_energy_with_spin_orbit_eV_per_atom": -1.671, "band_gap_with_spin_orbit_eV": 2.63, "least_direct_gap_with_spin_orbit_eV": 2.65, "dimensions_of_bonding": 3, "is_polar": false, "nearest_neighbours_Å": {"Au–F": 1.91, "Li–F": 2.02}, "neighbours": {"Li": "6 F at 2.02 Å [LiF₆ octahedron]", "Au": "6 F at 1.91 Å [AuF₆ octahedron]", "F": "1 Au at 1.91 Å and 1 Li at 2.02 Å"}, "shortest_distances_of_other_pairs_Å": {"Li–Au": 3.66}, "lowest_mixture_of_other_formulas": [{"formula": "LiAuF5", "space_group": "P-1", "share_of_atoms": 0.875, "formation_energy_eV_per_atom": -1.724, "structure_is_from": "Alexandria"}, {"formula": "F2", "space_group": "C2/c", "share_of_atoms": 0.125, "formation_energy_eV_per_atom": -0.048, "structure_is_from": "the Materials Project"}], "energy_above_that_mixture_meV_per_atom": -121}, "notes_on_the_results": {"notes": ["Through its 6 F, Li shares corners with 6 Au. Through its 6 F, Au shares corners with 6 Li.", "Learned potentials relaxed some other structures of this formula and put them higher, and DFT didn't calculate them. The nearest is in space group R-3m, and is estimated to lie about 140 meV per atom higher.", "The relaxed crystal is itself among the listed phases, one from the Materials Project, and the Materials Project or the COD lists a sample in its space group.", "No moments survive from a start with parallel spins.", "The band gap is indirect, from the zone-boundary point k = (0, 0.5, 1) to a point near k = (0.41, −0.2, 0.92). The least direct gap lies at the zone-boundary point k = (0, 0.5, 1). Here k is in the reciprocal axes of the conventional cell."]}, "run_times": {"relaxation_and_ground_state": ["Our DFT code, r²SCAN single point, 3 runs (8 atoms): from 3 s (4×4×4 k-mesh) to 8 s (432 k-points) on 4 vCPUs, summing to 18 s.", "Our DFT code, r²SCAN relaxation (8 atoms, 100 k-points, 6 steps): 7 s on 4 vCPUs (Intel Xeon).", "Our DFT code, r²SCAN single point with band energies, 3 runs (8 atoms, 98 k-points): from 6 s (bands at 19 k-points) to 10 s (bands at 139 k-points) on 4 vCPUs (AMD EPYC), summing to 24 s.", "Our DFT code, r²SCAN+SOC single point with band energies (8 atoms, 4×4×4 k-mesh, bands at 10 k-points): 5 s on 4 vCPUs (AMD EPYC).", "Together these used 3.6 vCPU-minutes."]}}